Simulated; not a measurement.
{"film": "amorphous In–Ga–Zn oxide (In:Ga:Zn = 3:2:1)", "defect": "an oxygen vacancy", "series": "Oxygen vacancies in amorphous In–Ga–Zn oxide (In:Ga:Zn = 3:2:1), from site to site", "method": "Plane-wave PAW DFT in our DFT code, at the one k-point (¼, ¼, ¼) and at the film's own fixed lattice. r²SCAN found the structures, with the middle of a smooth cutoff at 330 eV in the searches and then at 540 eV. HSE06, DD-PBE0 and HISS are single points at those structures, at 510 eV. DD-PBE0 has 1/ε∞ = 0.267 of exact exchange, by the film's calculated ε∞, and HISS is a double range-separated hybrid. An even number of electrons was relaxed without spin, and then tested for a lower magnetic state in r²SCAN, but in the hybrids only at saddles with a narrow gap. \"HSE06, relaxed\" is no single point, but has each structure converged again in HSE06. At each charge DFT relaxed starting structures about the site, and for a full shell that stayed there a learned potential proposed more. The lowest form at the site was taken, which needn't be the lowest in the cell. Where hops were searched, it then settled, step by step, into any lower minimum that it reaches with its electrons kept, either over less than 0.2 eV or, if that minimum is no hop away, by a way no higher than its lowest hop. Values are for the settled form unless they say otherwise. A vacancy lies at that O site of the perfect film which is left over when all O are matched to those by the least movement, so it can move while trapped electrons stay on some of the same metals. An ionised one often settles at another site, and its main level then includes that move. Annealing, which wasn't done, would let an ionised one find lower sites and the glass close up further about it, and so raise its levels. A formation energy has the Fermi level at the conduction edge, counts O from ½O₂ and H from ½H₂ at rest, and has Kumagai and Oba's correction for a charge's images. A level (q/q′) is the Fermi level at which those charges tie. Levels are counted from the same method's conduction edge in the perfect cell, with its atoms at rest, so a negative one is in the gap and a positive one in the band. That edge is at Γ, from a 2×2×2 mesh. Electrons that spread over more than a quarter of the atoms are the band's, and give no value. Atoms' shares and charges, lengths and harmonic wavenumbers are r²SCAN's. A free energy adds the ideal gas and three modes for each atom that comes or goes, and no other change in the film's vibrations or edges. To see whether the glass itself had relaxed, each full shell's form was undone, with any missing O put back in the best of up to 25 holes. A form one hop away wasn't, and may include such a gain. It's the end of one of the lowest few hops, and others may end lower. In, Ga and Zn count as bonded to O within 2.65, 2.35 and 2.5 Å, and to H within 2.45, 2.2 and 2.25. A bond to O is broken or made if it passes that by 0.15 Å on both sides. Coordinates are in Å from the O, the vacant site, the H or the middle of two H.", "film's_making": "The film is modelled by 8 cubic, periodic and stoichiometric cells of 174 atoms, with no surface and no hydrogen of their own. A learned potential cooled each from a melt, at 10 K/ps from 1,900 to 700 K, at no pressure. r²SCAN relaxed the cells to zero pressure, though a cube keeps a shear stress of about 1 GPa, and aged them: it put a vacancy (neutral, and +2) or a proton at each O, or a hydride beside each metal atom, relaxed, undid that and relaxed again, and kept any form that was over 0.04 eV lower with no O–O or metal–metal bond. A wider search can still find lower ones. A sputtered or ALD film isn't made so, and its structure may differ.", "known_errors": "At 34 sites r²SCAN's search was repeated with twice the effort and another seed. Of their 60 forms, 49 kept their energy within 0.05 eV. Seven came out lower, by up to 0.4 eV (about 30% of r²SCAN's gap), and four higher, by up to 0.75. Forms in five compositions were relaxed again in cells eight times as large, in r²SCAN at the lower cutoff and with no new search. Some bare vacancies then gave their electrons to the band, and fell by 0.4 to 1.5 eV (30% of r²SCAN's gap or more), so the small cell can hold forms that a film wouldn't. They were all three neutral ones whose filled level lay within 0.3 eV of the conduction edge, three of 13 from there to 0.7, and seven of nine at +1 within 0.6, but none of 13 deeper forms. With electrons kept at the defect, 39 levels moved by 0.05 eV (root mean square; 4% of that gap), and 81 formation energies by 0.06, but 20 others, in which more than five atoms move over 0.5 Å, by 0.18 (15%). At the same structures, 16 r²SCAN levels differed in VASP by 0.04 eV, and 40 formation energies by 0.07 (root mean squares; 3 and 5% of the gap). From each method's conduction edge, 29 levels lay on average 0.57 eV higher in r²SCAN than in the RPA with G₀W₀'s edge, and 0.40 higher in HSE06 (19 and 14% of G₀W₀'s gap). DD-PBE0's and HISS's differed from the RPA's by 2 and 5% of it (root mean squares), though their gaps are 17% wider. Where the ionised vacancy barely stays at its site, how far it settles depends on the search. ", "lab_check": "We found no measured thermodynamic level or formation energy of this defect in an amorphous film, so those and their trends with composition are unchecked. In crystalline ZnO, each method makes the vacancy deep, with no stable +1 charge, as is observed. Its filled level's depth there was 32% (1.0 eV) less than its absorption peak's energy in HSE06, which misses our bar of 0.8 eV, and 9 to 11% less in DD-PBE0 and HISS. With no bar set, 53 neutral vacancies' filled levels in amorphous InGaZnO₄ were compared with the mean optical depths of states in two sorts of transistor, which were put down to vacancies only by comparison with DFT. On average HSE06's were 17 and 31% too shallow, DD-PBE0's 36 and 13% too deep, and HISS's within 15%. HSE06's gap of amorphous InGaZnO₄ is 21% under measured ones, and DD-PBE0's and HISS's are 8 to 9% over.", "cell": {"atoms": "In36 Ga24 Zn12 O102", "side_Å": 13.03, "film's_density_g/cm³": 6.15}, "site": "cell 4, site 167 (In2GaZn), an O that was chosen at random, apart from its cell's others", "that_O_in_the_perfect_film": {"its_metals_(and_how_many_O_each_has)": "Ga at 1.91 Å (5 O), In at 2.17 Å (5 O), In at 2.21 Å (5 O), Zn at 2.24 Å (5 O)", "Bader_charge_e": -1.3, "electron's_potential_energy_over_the_mean_at_O_eV": -0.04, "atoms_within_3.5_Å_xyz": "O 0.00 0.00 0.00; Ga 0.15 1.39 1.30; In 1.56 0.73 -1.32; In -2.05 -0.22 -0.78; Zn 0.16 -2.22 -0.26; O 1.08 2.50 0.02; O -1.23 -2.36 1.07; O -0.19 0.50 2.85; O -1.45 1.19 -2.26; O -1.41 -2.01 -1.68; O 1.08 -0.73 -2.74; Zn -0.44 -1.59 2.62; O -1.30 2.66 1.18; O 2.00 -2.54 0.20; O 2.23 1.27 2.06; O -3.13 0.42 0.99"}, "cell's_gap_eV": {"r²SCAN": 1.33, "HSE06": 2.38, "DD-PBE0": 3.24, "HISS": 3.36, "HSE06, relaxed": 2.49}, "calculated_static_permittivity_in_the_correction": 14.0, "charges": [{"charge": "+2", "starting_structures": "29, of which 1 went to another place or bonding", "film's_change": {"furthest_move": "In by 1.39 Å", "move_over_0.5_Å": "1 In, 3 Zn, 1 Ga and 2 O", "bonds_broken": "2 In–O and 1 Zn–O", "bonds_made": "2 In–O, 1 Ga–O and 3 Zn–O"}, "atoms_within_3.5_Å_xyz": "O 0.83 1.95 -0.14; In -2.22 -0.40 -0.82; In 1.90 0.75 -1.52; Ga 0.58 1.91 1.70; O -1.28 -2.14 0.92; O -1.50 1.06 -2.19; O -0.05 0.56 2.80; Zn -0.39 -1.49 2.50; Zn 0.00 -2.96 -0.34; O 1.06 -0.71 -2.70; O -1.45 -2.04 -1.79; O -3.08 0.40 0.93; O -1.21 2.74 1.28; O 1.89 -2.77 0.25", "formation_energy_eV": {"r²SCAN": 2.66, "HSE06": 2.92, "DD-PBE0": 3.71, "HISS": 4.14, "HSE06, relaxed": 2.99}, "of_which_the_images'_correction_in_r²SCAN_eV": 0.31, "a_lower_form_one_hop_away": {"hop": "the vacancy moves", "barrier_in_r²SCAN_eV": 0.41, "formation_energy_eV": {"r²SCAN": 2.31, "HSE06": 2.47, "DD-PBE0": 3.25, "HISS": 3.58, "HSE06, relaxed": 2.59}}}, {"charge": "+1", "starting_structures": "5, of which 5 gave electrons to the conduction band", "no_form": "r²SCAN found none here, and the hybrids weren't tried."}, {"charge": "0", "starting_structures": "39, of which 13 gave electrons to the conduction band", "trapped_electrons": {"of_the_highest_filled_level": "Ga with 3 O has 24% (and gains 0.75 e), In with 4 O has 14% (and gains 0.39 e)", "closest_of_those_metals": "Ga–In at 2.68 Å, against 3.43 in the perfect film"}, "film's_change": {"furthest_move": "O by 0.81 Å", "move_over_0.5_Å": "1 O, 1 Zn and 1 Ga", "bonds_broken": "1 In–O", "bonds_made": "1 Ga–O and 1 Zn–O"}, "atoms_within_3.5_Å_xyz": "Ga -0.40 1.14 0.95; In -1.98 -0.25 -0.71; O 0.96 2.20 -0.03; In 1.90 0.80 -1.52; O -0.15 0.56 2.71; O -1.27 -2.26 1.04; Zn -0.02 -2.92 -0.31; O -1.46 1.21 -2.27; O 1.04 -0.65 -2.70; O -1.42 -2.02 -1.73; Zn -0.41 -1.55 2.59; O -1.40 2.75 1.13; O 1.86 -2.73 0.26; O -3.25 0.50 1.07", "trapped_electrons'_Kohn–Sham_level_eV": {"r²SCAN": -0.57, "HSE06": -1.1, "DD-PBE0": -1.87, "HISS": -1.59, "HSE06, relaxed": -1.25}, "formation_energy_eV": {"r²SCAN": 3.93, "HSE06": 3.75, "DD-PBE0": 3.81, "HISS": 4.25, "HSE06, relaxed": 3.78}}], "level_(+2/0)_from_the_conduction_edge_eV": {"r²SCAN": 0.63, "HSE06": 0.42, "DD-PBE0": 0.05, "HISS": 0.05, "HSE06, relaxed": 0.4}, "that_level_with_the_lower_forms_one_hop_away_eV": {"r²SCAN": 0.81, "HSE06": 0.64, "DD-PBE0": 0.28, "HISS": 0.34, "HSE06, relaxed": 0.59}, "stable_charge_at_the_conduction_edge,_before_any_hop": {"r²SCAN": "+2", "HSE06": "+2", "DD-PBE0": "+2", "HISS": "+2", "HSE06, relaxed": "+2"}, "those_methods_agree_on_it": true, "note_on_the_runs": "A run of rough relaxations has up to four, with the time of all and the steps of the longest.", "run_times": ["rough r²SCAN relaxations of a search, in our DFT code, 28 runs (173 to 174 atoms): 76 to 584 s each on 8 vCPUs (AMD EPYC, Intel Xeon).", "relaxations with a learned potential, and not DFT, 2 runs (173 atoms): 7 to 9 s each on one shared H100.", "r²SCAN relaxation and single point, in our DFT code, 4 runs (173 to 174 atoms): 166 to 249 s each on 8 vCPUs (AMD EPYC).", "single points in HSE06, DD-PBE0, HISS, with the search for lower states, in our DFT code, 3 runs (173 to 174 atoms): 38 s each on one H200.", "HSE06 relaxation and single point, in our DFT code, 3 runs (173 to 174 atoms): 21 s each on one H200.", "rough r²SCAN relaxations of a search, in our DFT code, 3 runs (173 atoms): 284 to 888 s each on 4 vCPUs (AMD EPYC, Intel Xeon).", "the molecule O₂ in each method, in our DFT code (2 atoms): 291 s on 8 vCPUs (AMD EPYC).", "r²SCAN force constants by finite differences, in our DFT code (174 atoms): 214 s on 8 vCPUs (AMD EPYC).", "rough r²SCAN relaxations of a search, in our DFT code (174 atoms): 7 s on one H200.", "r²SCAN relaxation and single point, in our DFT code (174 atoms): 12 s on one H200.", "single points in r²SCAN, HSE06, DD-PBE0, HISS, with the search for lower states, in our DFT code (174 atoms): 120 s on one H200.", "single points in HSE06, with the search for lower states, in our DFT code (174 atoms): 36 s on one H200."]}